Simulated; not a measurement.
{"what": "The least recoil energy that knocks CuF off a surface, as in sputtering and in the ion step of plasma atomic layer etching", "surface": "bare Cu(111), then modified (added F: 4 in the cell, or 6.1 per nm²)", "kick": "It's given to the group CuF, led by its Cu, with ligands that it shared with its neighbours, along the outward normal. All its atoms get the same velocity, whereas a real collision usually hits one. Of a recoil of the Cu alone, only 77% would be the motion of the group as a whole, so its threshold could be quite different.", "series": "Other records change the material, its ending, the modifier, its coverage, the kicked atoms or the angle.", "method": "Born–Oppenheimer molecular dynamics in plane-wave PAW DFT, with r²SCAN in VASP, a cutoff of 400 eV and no dipole correction. It has a shifted 2×2 mesh, Gaussian smearing of 0.2 eV, whose free energy it follows, and the PAW files Cu and F.", "search": "The kicked atoms are given one common velocity, and the rest start still, at 0 K. Velocity Verlet moves them on VASP's forces, with no thermostat and a time step that keeps each move under about 0.1 Å. As bonds stretch, the electrons are solved again from spin-polarised starts, and a lower state is taken. A trial near the threshold then goes back to about where that state became the lower. The energy that it still gains is added to the outward motion of the kicked atoms and their ligands. A trial ends once the leading atom has turned back, or has come clear, with whatever it carries, by 2.5 Å more than the covalent radii's sum and at least 4 Å, or by 0.8 Å less once it's over the whole slab and pulled by under 0.2 eV/Å. One that does neither in 1.6 ps or 700 steps, or that nears the slab's next image, counts as not leaving. One that is clear counts as leaving if it has energy to spare. That is its kinetic energy along the normal, less the binding that remains and the numerical drift of the total energy, of which a hot molecule, or one with atoms that weren't kicked, is charged only its rise's share. The binding comes from the slab and the fragment calculated apart, each neutral and as it stands. Kicks are tried until one that takes it off and one that doesn't lie within 6%. That assumes that a stronger kick never does less, which can fail where the atom runs into others or can take them with it. Where that seemed likely, a weaker kick was tried too.", "limits": "This is one site and one direction, and counts only the first flight. What leaves is taken to be neutral, and the electrons stay in their lowest state that was found. Their total spin is free to change, which a real flight may be too quick for, and would then cost more. There are no vibrations, which would spread the threshold, and no spin–orbit coupling, which would lower it for a heavy open-shell atom. It isn't the ion energy at which sputtering begins, since an ion passes on only part of its energy, and that has to be turned outwards.", "check_against_measurements": "Three thresholds in r²SCAN were checked against electron-beam damage. A threshold's largest part is the energy to free an atom, which was checked by 24 elements' cohesive energies, without zero-point or spin–orbit terms. In r²SCAN those are a mean of 0.36 eV (6%) off, and the differences between elements 0.51 eV (25%), of which 94% have the right sign. The three thresholds meet the marks that were set beforehand, but those differences miss theirs, of 20%, so a comparison between elemental solids is rough. Cu's own cohesive energy is 3.86 eV, 10.7% over the measured one (Kittel, 2005). Its bonds to other elements weren't checked.", "slab": "Cu₆₀F₄, over 66 Å². The slab was cut from the bulk crystal, with 5 atomic layers. The lowest 2 are held at the bulk's places. The modified layer is the lowest, in r²SCAN+rVV10 in our DFT code, of those that learned potentials proposed after 9,162 trial structures. A plasma leaves a layer that is less ordered, and often thicker. Its lattice is r²SCAN+rVV10's, from our DFT code. Its free atoms were relaxed in r²SCAN in VASP, to a largest force of 0.04 eV/Å.", "threshold_in_r²SCAN": {"eV": 5.29, "between_eV": [5.077, 5.356], "found": "where the spare energy vanishes, by interpolation", "the_Cu_leaves_just_above_it_as": "CuF", "ratio_to_the_frozen_removal_energy": 1.06}, "the_kicked_atoms": {"about": "In r²SCAN, before the kick. Bonds are judged by distance, up to 1.25 times the covalent radii's sum, but none is counted between a compound's cations, and only one for an H on a non-metal. Bader's charges scatter by about 0.1 e between like atoms.", "kicked_mass_Da": 82.5, "depth_of_the_Cu_under_the_highest_atom_Å": 1.44, "bonds_to_the_rest_Å": {"Cu–Cu": [2.49, 2.5, 2.5, 2.5, 2.5, 2.52, 2.53, 2.56, 2.57], "F–Cu": [2.07, 2.07]}, "bonds_within_the_group_Å": {"Cu–F": [2.07]}, "Bader_charges_e": {"the_kicked_Cu": 0.2, "the_whole_group": -0.49, "mean_of_the_atoms_that_hold_it": {"Cu": 0.14}}}, "frozen_removal_energy": {"about": "The energy to take the kicked atoms far away with every atom frozen, theirs and the slab's, as single points on the r²SCAN structure. The slab and the free atoms are each neutral, and each the lowest that a few starting spins led to. The other methods start from r²SCAN's electronic states, and only rVV10 has long-range dispersion. Nothing relaxes, so it's more than a desorption energy.", "eV": {"r²SCAN": 4.98, "r²SCAN+rVV10": 5.32, "PBEsol": 5.06, "RPBE": 3.31}, "the_methods": "agree that it costs energy", "spread_eV": 2.01, "spread_%_of_r²SCAN's": 40.4, "moments_in_r²SCAN_μB": {"free CuF": 0, "the slab that is left": 0.0}}, "trials_in_r²SCAN": [{"kick_eV": 5.077, "outcome": "CuF comes clear, but would fall back", "after_fs": 252, "steps_calculated": 81, "highest_rise_of_the_group's_centre_Å": 4.4, "binding_that_remains_eV": 0.11, "spare_eV": -0.28, "drift_of_the_total_energy_%_of_the_kick": 8.0}, {"kick_eV": 5.356, "outcome": "CuF leaves", "after_fs": 221, "steps_calculated": 72, "highest_rise_of_the_group's_centre_Å": 4.55, "binding_that_remains_eV": 0.14, "spare_eV": 0.08, "drift_of_the_total_energy_%_of_the_kick": 8.5}, {"kick_eV": 5.445, "outcome": "CuF leaves", "after_fs": 214, "steps_calculated": 70, "highest_rise_of_the_group's_centre_Å": 4.55, "binding_that_remains_eV": 0.14, "spare_eV": 0.21, "drift_of_the_total_energy_%_of_the_kick": 7.9}, {"kick_eV": 7.269, "outcome": "CuF leaves", "after_fs": 136, "steps_calculated": 52, "highest_rise_of_the_group's_centre_Å": 4.29, "binding_that_remains_eV": 0.22, "spare_eV": 2.32, "drift_of_the_total_energy_%_of_the_kick": 5.6}], "the_slowest_flight_that_left": {"about": "In r²SCAN, after the kick of 5.356 eV. The rise, the kinetic energy and the pull are along the normal, for the centre of mass of the kicked atoms with any ligands that hung on them, less any that have broken away. Their moment is that within the PAW spheres, which hold only part of it.", "columns": ["fs", "rise_Å", "kinetic_energy_eV", "the_cell's_potential_energy_eV", "pull_back_eV_per_Å", "moment_μB"], "rows": [[15.46, 0.53, 4.69, 1.79, 0.0], [31.11, 1.03, 3.84, 1.29, 1.57, 0.0], [47.9, 1.5, 3.13, 2.17, 1.54, 0.0], [70.34, 2.07, 2.31, 3.05, 1.37, 0.0], [93.23, 2.56, 1.72, 3.56, 0.87, 0.0], [119.38, 3.06, 1.37, 3.93, 0.55, 0.0], [145.53, 3.5, 1.11, 3.92, 0.55, 0.0], [181.49, 4.04, 0.83, 4.29, 0.47, 0.0], [217.45, 4.51, 4.53, 0.07, 0.0]], "hardest_pull_eV_per_Å": 1.82, "at_a_rise_of_Å": 0.62, "as_CuF_comes_clear": {"angle_from_the_normal_deg": 13, "kinetic_energy_of_its_sideways_motion_eV": 0.04, "kinetic_energy_of_its_rotation_and_vibration_eV": 0.18, "kinetic_energy_of_the_slab_eV": 0.45, "largest_move_of_an_atom_of_the_slab_Å": 2.01}}, "tests_of_the_method": {"The frozen removal energy in r²SCAN on a shifted 4×4 mesh": {"eV": 4.97, "difference_eV": 0.0, "difference_%": -0.1}}, "structure": {"about": "In Å, with atoms counted from 0.", "cell": [[8.721, 0.0, 0.0], [-4.36, 7.553, 0.0], [0.0, 0.0, 23.6]], "symbols": ["Cu", "Cu", "Cu", "Cu", "Cu", "Cu", "Cu", "Cu", "Cu", "Cu", "Cu", "Cu", "Cu", "Cu", "Cu", "Cu", "Cu", "Cu", "Cu", "Cu", "Cu", "Cu", "Cu", "Cu", "Cu", "Cu", "Cu", "Cu", "Cu", "Cu", "Cu", "Cu", "Cu", "Cu", "Cu", "Cu", "Cu", "Cu", "Cu", "Cu", "Cu", "Cu", "Cu", "Cu", "Cu", "Cu", "Cu", "Cu", "Cu", "Cu", "Cu", "Cu", "Cu", "Cu", "Cu", "Cu", "Cu", "Cu", "Cu", "Cu", "F", "F", "F", "F"], "positions": [[-1.454, 2.518, 2.0], [-1.454, 5.035, 2.0], [-3.634, 6.294, 2.0], [0.727, 1.259, 2.0], [0.727, 3.776, 2.0], [2.907, 0.0, 2.0], [2.907, 2.518, 2.0], [2.907, 5.035, 2.0], [0.727, 6.294, 2.0], [5.087, 1.259, 2.0], [5.087, 3.776, 2.0], [7.267, 0.0, 2.0], [-0.727, 1.259, 4.056], [-0.727, 3.776, 4.056], [-2.907, 5.035, 4.056], [1.454, 0.0, 4.056], [1.454, 2.518, 4.056], [-0.727, 6.294, 4.056], [3.634, 1.259, 4.056], [3.634, 3.776, 4.056], [1.454, 5.035, 4.056], [5.814, 0.0, 4.056], [5.814, 2.518, 4.056], [3.634, 6.294, 4.056], [0.0, -0.001, 6.189], [-0.004, 2.515, 6.14], [-2.181, 3.776, 6.189], [-2.184, 6.291, 6.14], [2.18, 1.254, 6.14], [-0.001, 5.03, 6.14], [4.36, -0.001, 6.189], [4.357, 2.514, 6.14], [2.18, 3.776, 6.189], [2.177, 6.291, 6.14], [6.54, 1.254, 6.14], [4.36, 5.03, 6.14], [-3.635, 6.28, 8.256], [0.729, 1.262, 8.258], [-1.455, 2.504, 8.256], [-1.452, 5.038, 8.258], [2.896, -0.008, 8.256], [0.715, 3.768, 8.256], [0.726, 6.28, 8.256], [5.089, 1.262, 8.258], [2.906, 2.504, 8.256], [2.909, 5.038, 8.258], [7.256, -0.008, 8.256], [5.076, 3.768, 8.256], [-2.925, 5.045, 10.311], [1.471, -0.01, 10.311], [-0.745, 1.269, 10.311], [-0.709, 3.766, 10.311], [-0.75, 6.254, 10.306], [1.43, 2.477, 10.306], [1.435, 5.045, 10.311], [5.832, -0.01, 10.311], [3.616, 1.269, 10.311], [3.652, 3.766, 10.311], [3.61, 6.254, 10.306], [5.791, 2.478, 10.306], [4.35, -0.017, 11.752], [-0.011, -0.017, 11.751], [-2.191, 3.759, 11.752], [2.169, 3.759, 11.752]], "held_atoms": [0, 1, 2, 3, 4, 5, 6, 7, 8, 9, 10, 11, 12, 13, 14, 15, 16, 17, 18, 19, 20, 21, 22, 23], "kicked_atoms": [48, 62], "direction_of_the_kick": [0, 0, 1], "moves_of_over_0.2_Å_by_the_end_of_the_trial_at_5.356_eV": {"Cu 48": [-0.07, 0.18, 4.73], "Cu 49": [-0.14, 0.0, 0.17], "Cu 58": [0.05, 0.1, 0.19], "F 61": [1.0, -1.72, -0.3], "F 62": [-0.1, 0.07, 3.96]}}, "run_times": ["r²SCAN relaxation in VASP (64 atoms): 2,427 s on 32 vCPUs (AMD EPYC).", "single point in VASP (r²SCAN), 8 runs (62 to 64 atoms): 494 to 1,651 s each on 32 vCPUs (AMD EPYC, Intel Xeon).", "single points of a free atom or molecule in VASP, in several spin states (r²SCAN), 5 runs (2 atoms): 72 to 234 s each on 16 vCPUs (AMD EPYC, Intel Xeon).", "a leg of a r²SCAN trajectory in VASP, 10 runs (64 atoms): 2,048 to 5,466 s each on 32 vCPUs (AMD EPYC, Intel Xeon).", "single points in VASP (r²SCAN, r²SCAN+rVV10, PBEsol, RPBE), 2 runs (62 to 64 atoms): 449 to 768 s each on 32 vCPUs (AMD EPYC).", "single points of a free atom or molecule in VASP, in several spin states (r²SCAN, r²SCAN+rVV10, PBEsol, RPBE) (2 atoms): 126 s on 16 vCPUs (Intel Xeon).", "r²SCAN single point in VASP, with Bader's charges by critic2 (64 atoms): 296 s on 32 vCPUs (Intel Xeon)."]}